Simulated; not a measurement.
{"formula": "Cd(NH3)2S", "space_group": "C2/c", "property": "Bader charges", "method": {"name": "r²SCAN+rVV10, with Bader's analysis of the density", "program": "our DFT code", "known_error": "In our tests on over 100 crystals, our DFT code's and VASP's mean charges of an element differed by 0.01 e in the median, and by about 0.3 e at most, in perchlorates, where our DFT code's match a calculation with all the electrons."}, "notes": ["A Bader charge is not an oxidation state: in a salt it's usually smaller, and in an alloy it also counts how the atoms share the space.", "Our own script averages the atoms' charges, and gives any maximum of the density on a bond between two like atoms of a non-metal or metalloid to those atoms.", "The remaining notes are on the crystal's structure and ground state.", "The gap in r²SCAN+rVV10 is typically 20 to 30% too narrow, by our tests."], "values": {"mean_charges_e": {"Cd": 1.03, "N": -1.19, "H": 0.41, "S": -1.11}, "mean_basin_volumes_Å3": {"Cd": 18.6, "N": 15.5, "H": 3.3, "S": 31.0}}, "structure": {"cell": {"a": 10.157, "b": 7.059, "c": 5.67, "beta": 81.79}, "sites": [["Cd", "4e", 0, 0.1641, 0.25], ["N", "8f", 0.1694, 0.387, 0.1828], ["H", "8f", 0.1269, 0.4818, 0.7152], ["H", "8f", 0.2031, 0.3841, 0.0058], ["H", "8f", 0.2476, 0.1253, 0.7343], ["S", "4e", 0, 0.8131, 0.25]], "relaxed_in": "r²SCAN+rVV10", "starting_structure": "a calculated one from the Alexandria database"}, "ground_state": {"method": "r²SCAN+rVV10", "program": "our DFT code", "energy_above_hull_meV_per_atom": 38, "magnetic_order": "none"}, "run_times": {"this_property": ["Our DFT code, r²SCAN+rVV10 single point with Bader charges (20 atoms, 192 k-points): 11 s on 16 vCPUs (Intel Xeon)."]}}